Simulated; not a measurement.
{"formula": "KIn(TeO3)2", "space_group": "Pnma", "property": "spin–orbit splittings at the band edges", "method": {"name": "r²SCAN with spin–orbit coupling", "program": "dft", "known_error": "In our tests on 11 semiconductors with no atom heavier than tellurium, r²SCAN's split-off energies were typically 5% under the measured ones (in Carrier and Wei, arXiv:cond-mat/0403409), while its gaps are usually too narrow, and its spin splittings have had only one test against measurement (Sakano et al., arXiv:1205.3005)."}, "notes": ["The bands, and so the gap, were made self-consistent with spin–orbit coupling, with no atom moved.", "The crystal has an inversion, which with time reversal keeps every level twofold, so no band's spins are split.", "The remaining notes are on the crystal's structure and ground state.", "The gap in r²SCAN is typically 20 to 30% too narrow, by our tests."], "structure": {"cell": {"a": 13.387, "b": 5.852, "c": 8.313}, "sites": [["K", "4c", 0.129, 0.25, 0.0024], ["In", "4c", 0.4064, 0.25, 0.7891], ["Te", "4c", 0.1978, 0.25, 0.5122], ["Te", "4c", 0.4255, 0.25, 0.2137], ["O", "4c", 0.3363, 0.25, 0.5531], ["O", "4c", 0.4878, 0.25, 0.012], ["O", "8d", 0.0051, 0.5078, 0.8064], ["O", "8d", 0.2023, 0.005, 0.3676]], "relaxed_in": "r²SCAN", "starting_structure": "a measured one from the Crystallography Open Database"}, "values": {"r²SCAN_gap_without_the_coupling_eV": 3.35, "r²SCAN_gap_with_the_coupling_eV": 3.34, "valence_top_at": "Γ", "conduction_bottom_at": "Γ", "valence_spin_splitting_meV": 0, "valence_spin_splitting_coefficient_α_eV_Å": 0, "conduction_spin_splitting_meV": 0, "conduction_spin_splitting_coefficient_α_eV_Å": 0}, "ground_state": {"method": "r²SCAN", "program": "dft", "energy_above_hull_meV_per_atom": 0, "magnetic_order": "none"}, "notes_on_the_results": {"notes": ["Without the coupling, neither edge is a threefold level that lies clear of the other bands, so no split-off energy is given."]}, "run_times": {"this_property": ["r²SCAN+SOC single point with band energies (40 atoms, 18 k-points, with a search for the band edges over many further k-points): 53 s on 16 vCPUs (AMD EPYC)."]}}